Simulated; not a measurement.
{"formula": "Y4ZrAg5", "space_group": "P4/mmm", "property": "Bader charges", "method": {"name": "r²SCAN, with Bader's analysis of the density", "program": "our DFT code", "known_error": "In our tests on over 100 crystals, our DFT code's and VASP's mean charges of an element differed by 0.01 e in the median, and by about 0.3 e at most, in perchlorates, where our DFT code's match a calculation with all the electrons."}, "notes": ["Sites are numbered by element in the order of the structure's list, and are given only where an element's atoms differ by 0.05 e or more.", "A Bader charge is not an oxidation state: in a salt it's usually smaller, and in an alloy it also counts how the atoms share the space.", "Our own script averages the atoms' charges, and gives any maximum of the density on a bond between two like atoms of a non-metal or metalloid to those atoms.", "Electrons between the atoms, as in an electride, count as an atom's unless the density has a maximum there.", "The remaining notes are on the crystal's structure and ground state.", "r²SCAN can give a metal moments that are too large, or that the real one lacks, and can choose the wrong order."], "values": {"mean_charges_e": {"Y": 1.58, "Zr": 1.23, "Ag": -1.51}, "charges_of_unlike_sites_e": {"Ag1": -1.59, "Ag2": -1.4, "Ag3": -1.59}, "mean_basin_volumes_Å3": {"Y": 17.1, "Zr": 17.9, "Ag": 28.9}}, "structure": {"cell": {"a": 3.594, "c": 17.851}, "sites": [["Y", "2g", 0, 0, 0.1921], ["Y", "2g", 0, 0, 0.3973], ["Zr", "1a", 0, 0, 0], ["Ag", "1d", 0.5, 0.5, 0.5], ["Ag", "2h", 0.5, 0.5, 0.0893], ["Ag", "2h", 0.5, 0.5, 0.295]], "relaxed_in": "r²SCAN", "starting_structure": "a calculated one from the Alexandria database"}, "ground_state": {"method": "r²SCAN", "program": "our DFT code", "energy_above_hull_meV_per_atom": 47, "magnetic_order": "ferromagnetic"}, "run_times": {"this_property": ["Our DFT code, r²SCAN single point with Bader charges (10 atoms, 392 k-points, spin-polarised): 34 s on 16 vCPUs (AMD EPYC)."]}}